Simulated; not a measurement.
{"film": "NbSi2", "face": "NbSi₂(10-12)", "precursor": "NbI5", "co_reactants": ["SiH3Cl"], "about": "A calculated cycle of thermal atomic layer deposition (ALD), in growth on one face of the film itself, so it says nothing of nucleation on another material. Its values are calculated, and use a measurement only where they say so. The precursor and the process may never have been tried, and volatility wasn't calculated. * marks an adsorbed species, (g) a gas and (s) a solid. Formulas show which atoms are joined, and no multiple bonds.", "caveat": "In rev-vdW-DF2's tests of this slab with Cl, CO and an adatom, a finer k-mesh than the energies' moved an energy of adsorption by up to 0.006 eV (0.5%), a wider cell (where the site was the same) by 0.01 eV (1.0%), and more held layers by 0.03 eV (2.5%), where the percentages are of those energies' mean size.", "series": ["Thermal ALD on NbSi₂(10-12) with SiH3Cl, in which the metal's precursor changes", "Thermal ALD on NbSi₂(10-12) from NbI5, in which the co-reactant changes", "Thermal ALD from NbI5 and SiH3Cl, in which the film or its face changes"], "conditions": "NbI5 at 10 Pa for 2 s, then SiH3Cl at 100 Pa for 10 s, each followed by 5 s in vacuum.", "method": {"slab": "The slab was cut from the crystal at rev-vdW-DF2's lattice (a = 4.810, c = 6.607 Å), and is 7.6 Å thick, with its lowest 52% of atoms held and Si outermost. In rev-vdW-DF2 it had the lowest surface energy, by only 1 to 3%, of 24 endings of 6 low-index faces that aren't polar, each in its smallest cell, at chemical potentials midway between those of the film's equilibria with its two neighbouring solids.", "dft": "Plane-wave PAW DFT in our DFT code. Each adsorbed fragment and each step was calculated alone on a slab about 11 to 14 Å wide. Learned potentials proposed poses and paths, and rev-vdW-DF2 gave the structures and the adsorbates' harmonic vibrations. r²SCAN+rVV10, optB88-vdW and RPBE are single points on those. optB88-vdW is close kin to rev-vdW-DF2, so their agreement shows little. RPBE has no dispersion, and can leave a molecule unbound on those structures, which acts as a false barrier to its landing, so its kinetics means little for bulky precursors.", "network": "The steps were listed by rule: the loss of each ligand, the scissions of small fragments, chosen transfers of H and of ligands, and the ways to volatile products. A step outside that list may be faster. A metal complex or silane that any of our cycles doses is taken only in the pose in which it lands, even where a step makes it on the face. Some have a form that is lower by 0.2 to about 2 eV, so such a step can be far too slow.", "rates": "Harmonic transition-state theory, on the adsorbates' own modes less a saddle's lowest, with those under 50 cm⁻¹ raised to that, and ideal gases with their full entropy. There's no tunnelling, and equivalent paths count once. Diffusion and a molecule's landing in its adsorbed state are assumed to have no barrier. An atom joins or leaves a solid, with no barrier, as a bare adatom. On a flat face a lone one usually lies well above the solid, so the last ligand may leave more easily at a real step or island. A metal atom can also do so with one of the face's O, as at a kink, and in a further run with one halogen. Either can give etching, which may or may not be real. Where DFT's layers of a compound film's own elements, or of Al or Zn, gather into islands, atoms also pass straight between those and the solids, which can speed etching as well as growth, though a step's values are a lone adatom's. Other atoms first have to leave theirs.", "simulation": "Our own mean-field rate equations, with 15 sites a nm² and nothing fitted to measurements, ran from the clean face for up to 100 cycles. Residues can go on building up for thousands, so even a growth that isn't marked as still changing may later fall, or stop. By-products never return, one with a metal, Si or B but no C or H leaves no faster than its vapour pressure in that functional allows (where it isn't also a reactant, and the calculated solids and 100 Pa of O2 can make it up; RPBE's is often many powers of ten above the others', and can give false etching), and the face keeps its structure. In a cycle, residues stay on top and block the face, and a solid that their chemical potentials favour is only noted. The precursor was also run by itself, on the steps that all its cycles on this face share, and once more with its metal's carbides, nitrides, oxides and phosphides free to grow and one atomic layer of the film within reach. Any carbon of its own can also become graphite, with no barrier, in a third such run, and in no other. In those three its own O, and its N except on a nitride, are crowded as its other fragments are. No other solid has a surface of its own, so the model can miss the growth of an oxide that ends a real window. The cycles ended sooner only where they repeated exactly, or were very slow to integrate. Any others are marked as still changing if their deposit varied by over 5% plus 0.005 atoms a nm² in the last 30, unless they swing. A swing's mean can depend on the time steps. The metal and each calculated compound of the film's two elements can grow, with no barrier to nucleation or to mixing, though a bare metal atom reaches a compound only through its pure solid, and one atomic layer of the earlier film can react in each cycle, or in the whole of a reactant's run by itself. Many windows rest on that depth. Si or B that nothing takes up stays adsorbed, so its dose limits itself by assumption. Bare foreign adatoms that are under 1e-20 a site name no solid, unless the face also holds islands of them, or bare carbon chains.", "crowding": "A fragment's binding weakens as in DFT's layers of it, or of one with the same two or more atoms other than H, and steeply beyond the densest, which a small cell can make too sharp for a large ligand. Any other, and NH3, is raised by the layer's spreading pressure times its van der Waals footprint, and if it's volatile by at most its binding. Any attraction in DFT's layers is left out, unless single atoms gather into islands. A gas with a calculated vapour pressure counts as volatile above 1e-4 Pa, a sharp switch that can itself start or stop the growth. Only this cycle's own layers lend their curves, so another cycle on this face may crowd the same fragment differently. A molecule that may lie on top of the layer takes almost no room, so one that evaporates slowly can pile up past a layer. A metal complex's saddle is raised as its reactants are, and any other by the mean of its two sides. There are no hydrogen bonds between unlike species, so NH3 and H2O are hindered too much. In 5678 of our rev-vdW-DF2 calculations of a fragment or a saddle in a layer of another, made after this rule was chosen, the mean rise was 0.52 eV, and 0.80 eV by this rule, whose mean error was 0.50 eV (77% of the rises' mean size). 40% of those layers were of O, CO, Cl or F, and 75% on pure metals. A full layer can jam, since a step's products need their whole size in it, which can give a false lack of growth. Growth can be very sensitive to those sizes: making one residue 7% smaller cut one cycle's a hundredfold, and giving fragments that differ only in H their own sizes, in place of one, moved some onsets by over 200 K, in several functionals alike. The model also assumes that H crowds only H, that bare metal atoms crowd only each other, that a co-reactant's own O, N, halogen, Si, B, Al or Zn species crowd only each other (but for O beside a halide or oxide precursor), and that all the rest crowd each other. In DFT's layers those groups do crowd each other. The assumption stands in for a real layer's defects and for reactions on top of it, so the groups' amounts can add up to more than a real face holds. One further run has a single group."}, "checks_against_measurements": ["This model missed our pass mark against published processes (70% of each outcome right, and temperatures within 50 K, better than guessing their median and 75% in order). So did an earlier version, whose cases guided its changes. It ran at its own doses, on flat faces, and is fitted to no case, but wasn't built blind to any. Growth counted, self-limited or not, at any temperature that the paper tried, unless one foreign solid stayed favoured. The figures are rev-vdW-DF2's. Its new cases are too few for a pass. Of 6 processes that grew the metal, it grew it in 3, but all of those are just old cases with one more dose. In 6 that grew an oxide or a nitride, it grew no metal, but nothing else either. For 7 precursors, its temperatures of decomposition were a mean 219 K from the published ones (42% of the absolute temperature; +162 K with its sign), or 120 K (23%; +40 K) if their carbon can become graphite, against 85 K for guessing their median. Many of the published ones are only upper bounds, and one is disputed. On the old cases, which are no test of the changes, it grew the metal in 19 of the 24 that did (RPBE in 4, and rev-vdW-DF2 in 2 if every adsorbate crowds every other), and wrongly in 3 of the 11 that didn't. It was off by 78 K (16%; +58 K) in 18 lowest reported temperatures of growth, against 47 K for guessing, and by 267 K (50%; +255 K) in 8 of decomposition, or 126 K (24%; +37 K) with graphite, against 86 K. Temperatures outside 50 to 650 °C count as those ends, and without graphite 9 of the 15 precursors didn't decompose below 650 °C. Most of the processes that grew the metal burn the ligands of Ru, Rh or Ir, and none confirms the model's growth from a chloride, or of a silicide or an aluminide.", "Against the tabulated enthalpies of 26 whole reactions of 12 precursors (halides, carbonyls and RuO₄), for each molecule of precursor, the mean absolute error was 1.57 eV (47% of the mean size) in rev-vdW-DF2, 1.59 (47%) in r²SCAN+rVV10, 1.94 (57%) in optB88-vdW and 1.76 (52%) in RPBE. Every one was too far uphill in every method, so the methods' spread doesn't show this error. VASP repeated three of them in all but RPBE, and was a further 0.05 to 0.36 eV uphill (2% to 13% of the error). In rev-vdW-DF2, 93 differences between them of over 0.3 eV (5.1 on average) were 15% off, and 95% had the right sign. So rev-vdW-DF2 missed our pass mark (0.5 eV and 15%). For 3 that burn two precursors' ligands, the mean absolute error was 5.53 eV (8.9% of the mean size) in rev-vdW-DF2, 4.46 (7.1%) in r²SCAN+rVV10, 5.67 (9.1%) in optB88-vdW and 4.88 (7.8%) in RPBE. So rev-vdW-DF2 missed our pass mark (the same).", "Against 15 barriers of small molecules on Ru, Rh, Ir and NiAl, derived from measurements (three are those of functionals that match molecular beams, one of them RPBE), the mean absolute error was 0.41 eV (46% of the mean size) in rev-vdW-DF2, 0.50 (55%) in r²SCAN+rVV10, 0.35 (39%) in optB88-vdW and 0.16 (18%) in RPBE. On average rev-vdW-DF2 put the 7 from the gas 0.56 eV (77%) too low, the 5 splittings on the surface 0.29 eV (31%) too low and the 3 recombinations 0.28 eV (22%) too high. In rev-vdW-DF2, 29 differences between them of over 0.2 eV (0.87 on average) were 58% off, and 86% had the right sign. So rev-vdW-DF2 missed our pass mark (0.2 eV and 25%, with differences under 50% off and 85% right in sign). RPBE met it. Trends between faces are barely tested. No measured case had a halogen, a precursor or a large ligand, or was on Mo or a silicide.", "Against 9 binding energies of H, O and small molecules on Ru, Rh and Ir, derived from measurements, the mean absolute error was 0.33 eV (29% of the mean size) in rev-vdW-DF2, 0.49 (43%) in r²SCAN+rVV10, 0.33 (29%) in optB88-vdW and 0.29 (25%) in RPBE. In rev-vdW-DF2, all of them were too strong. RPBE's error is mostly that of NH₃ and two alkanes, which it binds too weakly or not at all. In rev-vdW-DF2, 7 differences between them of over 0.2 eV (0.61 on average) were 25% off, and 100% had the right sign. So rev-vdW-DF2 missed our pass mark (0.2 eV and 25%, with differences under 50% off and 85% right in sign). Trends between faces are barely tested. No measured case had a halogen, a precursor or a large ligand, or was on Mo or a compound."], "this_network": {"fragments": 50, "steps": {"with a saddle": 61, "with no saddle on their lowest proposed path": 2, "with an estimated top": 6, "dropped, since a fragment of theirs falls apart by itself": 1}, "layers": 8}, "how_steps_are_given": "Each functional's list is the reaction energy and the barrier (electronic, in eV), and log10 of the rate constant per second at 200, 300 and 400 °C. All are for the bare face, and count from reactants that lie apart, so crowding changes them. A rate is the constant times each reactant's coverage, and a landing's is for one site at its dose's pressure. The bonds and the prefactor are rev-vdW-DF2's, and the prefactor goes with the electronic barrier at 300 °C. The lists of fastest steps rank only scissions, chosen transfers and desorption, and not additions or most other reverse steps, which may be faster.", "cycle": {"simulation": "rev-vdW-DF2's at 125 °C", "outcome": "self-limited growth", "its last cycle's balance for each Nb atom, to two figures, without traces but with side reactions, which an endless supply of gas can make huge": "9.1 NbI5(g) + 21000 SiH3Cl(g) → NbSi2(s) + 8.1 NbI4(g) + 2.6 SiI4(g) + 0.33 SiHI3(g) + 11000 SiH2Cl2(g) + 0.78 SiH2I2(g) + 0.096 SiH3I(g) + 11 H2(g) + 11000 SiH4(g)", "doubt": "For its gases to leave at 125 °C, the model's crowding has to weaken their binding: NbI4's by at least 2.5 eV. On a real face they may stay, or react in another way.", "route": "One closed route along that cycle's net flows, for one unit of NbSi2. Others run beside it, so its net reaction needn't be the balance.", "net": {"reaction": "NbI5(g) + 13/2 SiH3Cl(g) → NbSi2(s) + 5/4 SiI4(g) + 13/4 SiH2Cl2(g) + 13/2 H2(g)", "electronic energy, and free energy at 200, 300 and 400 °C with each gas at 1 bar, in eV": {"rev-vdW-DF2": [-2.33, -4.03, -4.35, -4.67], "r²SCAN+rVV10": [-2.24, -3.94, -4.25, -4.57], "optB88-vdW": [-1.66, -3.36, -3.67, -3.99], "RPBE": [-1.63, -3.33, -3.65, -3.97]}, "agreement": "The functionals agree on the sign at 300 °C, where they differ by up to 0.70 eV, or 18% of its mean size.", "by_other_methods": {"about": "Enthalpy at 298 K, partly from measurement. The gases and the solid's free atoms are in each method, in Gaussians, with rev-vdW-DF2's vibrations. The atoms condense by their elements' measured enthalpies of sublimation (CRC Handbook, 2000), and a compound forms from its elements in rev-vdW-DF2. It has no spin–orbit coupling, whose lowering of a heavy atom would put deposition further downhill. No rate or simulation uses it. Against the tabulated enthalpies of 12 reductions of gaseous halides and oxides by H₂, the mean absolute error was 0.46 eV (20% of the mean size) in ωB97M-V, 0.55 (23%) in ωB97M(2) and 0.35 (15%) in CCSD(T). So ωB97M-V missed our pass mark (0.5 eV and 15%). On the 26 reactions by which the slabs' methods were checked, the mean absolute error was 0.72 eV (21% of the mean size) in ωB97M-V, 0.85 (25%) in ωB97M(2) and 0.32 (9.4%) in CCSD(T). On the 3 that burn ligands, the mean absolute error was 1.68 eV (2.7% of the mean size) in ωB97M-V, 1.68 (2.7%) in ωB97M(2) and 0.32 (2.1%) in CCSD(T) (on the 1 that gave a value). No scored case had Rh or Ir.", "enthalpy_at_25_°C_eV": {"CCSD(T)": -3.18, "ωB97M-V": -3.73, "ωB97M(2)": -2.88}}}, "doses": [{"dose": "NbI5", "sum": "NbI5(g) + 5/4 SiI* + 7/4 I* → NbI3* + 5/4 SiI4(g)", "steps": [{"step": "NbI5(g) → NbI5*", "rev-vdW-DF2": [-3.54, 0.0, 3.5, 3.4, 3.4], "r²SCAN+rVV10": [-3.62, 0.0, 3.5, 3.4, 3.4], "optB88-vdW": [-3.32, 0.0, 3.5, 3.4, 3.4], "RPBE": [-1.53, 0.0, 3.5, 3.4, 3.4]}, {"step": "NbI5* → NbI4* + I*, with no saddle by assumption", "note": "Many starts of NbI5* fell apart as they relaxed on the learned potential PET-MAD, so the simulation lets it split and rejoin with no saddle, beside any path that has one. DFT didn't test that.", "reaction_energy_eV": {"rev-vdW-DF2": -1.44, "r²SCAN+rVV10": -1.86, "optB88-vdW": -1.37, "RPBE": -1.25}}, {"step": "NbI4* → NbI3* + I*", "rev-vdW-DF2": [-0.39, 0.19, 10.5, 10.8, 11.1], "r²SCAN+rVV10": [-0.34, 0.26, 9.7, 10.2, 10.6], "optB88-vdW": [-0.45, 0.19, 10.5, 10.9, 11.1], "RPBE": [-0.63, 0.19, 10.4, 10.8, 11.1], "bonds_at_the_saddle": "Nb–I 3.90 Å", "log10_prefactor": 12.5}, {"step": "SiI* + I* → SiI2*", "times": "5/4", "rev-vdW-DF2": [0.95, 1.02, 2.0, 3.9, 5.3], "r²SCAN+rVV10": [0.89, 1.15, 0.7, 2.8, 4.3], "optB88-vdW": [0.96, 2.7, 4.5, 5.8], "RPBE": [0.94, 0.99, 2.4, 4.2, 5.5], "bonds_at_the_saddle": "I–Si 2.88 Å", "log10_prefactor": 12.9}, {"step": "SiI2* + I* → SiI3*", "times": "5/4", "rev-vdW-DF2": [0.62, 0.68, 5.3, 6.6, 7.5], "r²SCAN+rVV10": [0.98, 2.1, 4.0, 5.3], "optB88-vdW": [0.49, 0.56, 6.6, 7.7, 8.4], "RPBE": [0.54, 0.63, 5.9, 7.1, 7.9], "bonds_at_the_saddle": "I–Si 3.25 Å", "log10_prefactor": 12.6}, {"step": "SiI3* + I* → SiI4*, with no saddle by assumption", "times": "5/4", "note": "Many starts of SiI4* fell apart as they relaxed on the learned potential PET-MAD, so the simulation lets it split and rejoin with no saddle, beside any path that has one. DFT didn't test that.", "reaction_energy_eV": {"rev-vdW-DF2": 1.67, "r²SCAN+rVV10": 1.73, "optB88-vdW": 1.58, "RPBE": 1.37}}, {"step": "SiI4* → SiI4(g)", "times": "5/4", "rev-vdW-DF2": [0.94, 0.94, 7.5, 9.0, 10.1], "r²SCAN+rVV10": [0.85, 0.85, 8.4, 9.8, 10.7], "optB88-vdW": [0.99, 0.99, 7.0, 8.6, 9.7], "RPBE": [-0.3, 0.0, 13.0, 13.1, 13.1], "log10_prefactor": 17.3}]}, {"dose": "SiH3Cl", "sum": "NbI3* + 13/2 SiH3Cl(g) → NbSi2(s) + 13/4 SiH2Cl2(g) + 13/2 H2(g) + 5/4 SiI* + 7/4 I*", "steps": [{"step": "NbI3* → NbI2* + I*", "rev-vdW-DF2": [-0.28, 0.22, 10.3, 10.7, 11.0], "r²SCAN+rVV10": [-0.14, 0.41, 8.3, 9.1, 9.6], "optB88-vdW": [-0.19, 0.25, 10.0, 10.5, 10.8], "RPBE": [0.03, 0.17, 10.8, 11.1, 11.3], "bonds_at_the_saddle": "Nb–I 3.44 Å", "log10_prefactor": 12.6}, {"step": "SiH3Cl(g) → SiH3Cl*", "times": "13/2", "rev-vdW-DF2": [-1.0, 0.0, 5.0, 5.0, 4.9], "r²SCAN+rVV10": [-1.03, 0.0, 5.0, 5.0, 4.9], "optB88-vdW": [-0.84, 0.0, 5.0, 5.0, 4.9], "RPBE": [-0.22, 0.0, 3.4, 3.1, 2.9]}, {"step": "NbI2* → NbI* + I*", "rev-vdW-DF2": [0.16, 0.41, 8.4, 9.2, 9.7], "r²SCAN+rVV10": [0.03, 0.34, 9.2, 9.8, 10.2], "optB88-vdW": [0.14, 0.37, 8.8, 9.5, 10.0], "RPBE": [-0.37, 0.0, 13.0, 13.1, 13.1], "bonds_at_the_saddle": "Nb–I 3.42 Å", "log10_prefactor": 12.8}, {"step": "SiH3Cl* → SiH2Cl* + H*", "times": "13/2", "rev-vdW-DF2": [-0.48, 0.02, 13.0, 13.1, 13.1], "r²SCAN+rVV10": [-0.57, 0.03, 13.0, 13.1, 13.1], "optB88-vdW": [-0.39, 0.03, 13.0, 13.1, 13.1], "RPBE": [-0.44, 0.02, 13.0, 13.1, 13.1], "bonds_at_the_saddle": "Si–H 1.93 Å", "log10_prefactor": 13.2}, {"step": "SiH2Cl* → SiHCl* + H*", "times": "13/4", "rev-vdW-DF2": [-0.38, 0.13, 12.3, 12.5, 12.7], "r²SCAN+rVV10": [-0.41, 0.16, 12.1, 12.3, 12.5], "optB88-vdW": [-0.38, 0.16, 12.1, 12.3, 12.5], "RPBE": [-0.46, 0.05, 13.0, 13.1, 13.1], "bonds_at_the_saddle": "Si–H 2.02 Å", "log10_prefactor": 13.7}, {"step": "SiHCl* → SiCl* + H*", "times": "13/4", "rev-vdW-DF2": [-0.41, 0.05, 12.8, 12.9, 12.9], "r²SCAN+rVV10": [-0.5, 0.04, 12.9, 13.0, 13.0], "optB88-vdW": [-0.42, 0.06, 12.8, 12.8, 12.9], "RPBE": [-0.32, 0.14, 11.9, 12.1, 12.3], "bonds_at_the_saddle": "Si–H 1.94 Å", "log10_prefactor": 13.3}, {"step": "SiCl* → Cl* + Si*", "times": "13/4", "rev-vdW-DF2": [-0.1, 0.69, 5.3, 6.6, 7.5], "r²SCAN+rVV10": [-0.1, 0.89, 3.1, 4.8, 5.9], "optB88-vdW": [-0.16, 0.71, 5.1, 6.4, 7.3], "RPBE": [0.0, 0.83, 3.8, 5.3, 6.4], "bonds_at_the_saddle": "Si–Cl 2.62 Å", "log10_prefactor": 12.6}, {"step": "SiH2Cl* + Cl* → SiH2Cl2*", "times": "13/4", "rev-vdW-DF2": [0.71, 3.1, 4.8, 6.0], "r²SCAN+rVV10": [0.79, 0.99, 2.4, 4.2, 5.5], "optB88-vdW": [0.64, 0.89, 3.4, 5.1, 6.2], "RPBE": [0.6, 0.81, 4.3, 5.8, 6.9], "bonds_at_the_saddle": "Cl–Si 2.58 Å", "log10_prefactor": 12.9}, {"step": "SiH2Cl2* → SiH2Cl2(g)", "times": "13/4", "rev-vdW-DF2": [0.94, 0.94, 7.1, 8.7, 9.9], "r²SCAN+rVV10": [0.94, 0.94, 7.1, 8.8, 9.9], "optB88-vdW": [0.79, 0.79, 8.7, 10.1, 11.0], "RPBE": [0.02, 0.02, 13.0, 13.1, 13.1], "log10_prefactor": 17.0}, {"step": "NbI* → Nb* + I*", "rev-vdW-DF2": [0.63, 0.78, 4.1, 5.5, 6.5], "r²SCAN+rVV10": [0.43, 0.81, 3.8, 5.3, 6.3], "optB88-vdW": [0.68, 0.83, 3.6, 5.1, 6.2], "RPBE": [0.87, 0.96, 2.1, 3.9, 5.2], "bonds_at_the_saddle": "Nb–I 3.80 Å", "log10_prefactor": 12.4}, {"step": "Si* + I* → SiI*", "times": "5/4", "rev-vdW-DF2": [0.25, 0.67, 5.3, 6.6, 7.4], "r²SCAN+rVV10": [0.26, 0.77, 4.2, 5.6, 6.7], "optB88-vdW": [0.29, 0.73, 4.6, 6.0, 7.0], "RPBE": [0.15, 0.71, 4.9, 6.2, 7.1], "bonds_at_the_saddle": "Si–I 2.62 Å", "log10_prefactor": 12.4}, {"step": "2 H* → H2*", "times": "13/2", "note": "Its top is the highest of several saddles.", "rev-vdW-DF2": [0.68, 1.35, -0.7, 1.9, 3.7], "r²SCAN+rVV10": [0.78, 1.51, -2.5, 0.4, 2.5], "optB88-vdW": [0.68, 1.31, -0.3, 2.2, 4.0], "RPBE": [0.61, 1.27, 0.1, 2.6, 4.3], "bonds_at_the_saddle": "H–H 0.77 Å", "log10_prefactor": 13.7}, {"step": "H2* → H2(g)", "times": "13/2", "rev-vdW-DF2": [0.23, 0.23, 13.0, 13.1, 13.1], "r²SCAN+rVV10": [0.3, 0.3, 12.4, 12.8, 13.1], "optB88-vdW": [0.16, 0.16, 13.0, 13.1, 13.1], "RPBE": [0.02, 0.02, 13.0, 13.1, 13.1], "log10_prefactor": 15.1}, {"step": "Nb* → Nb(s)", "reaction_energy_eV": {"rev-vdW-DF2": -0.3, "r²SCAN+rVV10": 0.05, "optB88-vdW": -0.34, "RPBE": -0.16}}, {"step": "1/2 Nb(s) + Si* → 1/2 NbSi2(s)", "times": "2", "reaction_energy_eV": {"rev-vdW-DF2": -0.68, "r²SCAN+rVV10": -0.78, "optB88-vdW": -0.56, "RPBE": -0.66}}]}]}, "competing_reactions": {"fastest_steps_of_each_reactant_and_ligand": {"NbI5*": [{"step": "NbI5* → NbI4* + I*", "note": "In DFT further bonds parted beyond its top.", "rev-vdW-DF2": [-1.44, 0.07, 12.0, 12.1, 12.2], "r²SCAN+rVV10": [-1.86, 0.05, 12.1, 12.2, 12.3], "optB88-vdW": [-1.37, 0.08, 11.8, 12.0, 12.1], "RPBE": [-1.25, 0.29, 9.6, 10.2, 10.5], "bonds_at_the_saddle": "Nb–I 3.54 Å", "log10_prefactor": 12.7}, {"step": "NbI5* + Si* → NbI4* + SiI*", "note": "Its top isn't a converged saddle, but is held where a learned potential's was.", "rev-vdW-DF2": [-1.19, 0.6, 6.4, 7.5, 8.3], "r²SCAN+rVV10": [-1.6, 0.66, 5.7, 7.0, 7.8], "optB88-vdW": [-1.08, 0.6, 6.4, 7.5, 8.3], "RPBE": [-1.1, 0.83, 3.9, 5.5, 6.5], "log10_prefactor": 12.8}, {"step": "NbI5* + SiH3* → NbI4* + SiH3I*", "note": "Its top isn't a converged saddle, but is held where a learned potential's was.", "rev-vdW-DF2": [0.0, 0.83, 4.0, 5.5, 6.6], "r²SCAN+rVV10": [-0.31, 0.84, 3.9, 5.4, 6.5], "optB88-vdW": [-0.02, 0.94, 2.9, 4.6, 5.8], "RPBE": [-0.04, 1.16, 0.5, 2.6, 4.1], "log10_prefactor": 12.8}, {"step": "NbI5* → NbI5(g)", "rev-vdW-DF2": [3.54, 3.54, -18.7, -12.3, -7.9], "r²SCAN+rVV10": [3.62, 3.62, -19.5, -13.0, -8.4], "optB88-vdW": [3.32, 3.32, -16.3, -10.4, -6.2], "RPBE": [1.53, 1.53, 2.8, 5.4, 7.2], "log10_prefactor": 18.8}], "SiH3Cl*": [{"step": "SiH3Cl* → SiH2Cl* + H*", "values": "as above"}, {"step": "SiH3Cl* → SiH3* + Cl*", "rev-vdW-DF2": [-0.61, 0.22, 10.1, 10.5, 10.8], "r²SCAN+rVV10": [-0.7, 0.23, 10.0, 10.4, 10.7], "optB88-vdW": [-0.69, 0.28, 9.5, 10.0, 10.4], "RPBE": [-0.53, 0.24, 10.0, 10.4, 10.7], "bonds_at_the_saddle": "Si–Cl 2.53 Å", "log10_prefactor": 12.5}, {"step": "SiH3Cl* → SiH3Cl(g)", "rev-vdW-DF2": [1.0, 1.0, 6.2, 8.0, 9.2], "r²SCAN+rVV10": [1.03, 1.03, 5.9, 7.7, 9.0], "optB88-vdW": [0.84, 0.84, 7.9, 9.4, 10.4], "RPBE": [0.22, 0.22, 13.0, 13.1, 13.1], "log10_prefactor": 16.8}]}, "the_precursor_alone": {"about": "One dose and purge of the precursor on the clean face at 400 °C, in rev-vdW-DF2's simulation.", "gases_given_off_less_taken_up_per_nm2": {"NbI4(g)": 940, "NbI5(g)": -940, "I(g)": 870, "SiI4(g)": 10, "I2(g)": 0.17}, "left_on_each_nm2": {"I*": 5.4}, "doubt": "For its gases to leave at 400 °C, the model's crowding has to weaken their binding: NbI4's by at least 1.5 eV. On a real face they may stay, or react in another way.", "one_of_its_routes": "NbI5(g) → NbI4(g) + I(g)", "steps": [{"step": "NbI5(g) → NbI5*", "values": "as above"}, {"step": "NbI5* → NbI4* + I*, with no saddle by assumption", "values": "as above"}, {"step": "NbI4* → NbI4(g)", "rev-vdW-DF2": [4.17, 4.17, -25.0, -17.5, -12.2], "r²SCAN+rVV10": [4.41, 4.41, -27.6, -19.6, -14.0], "optB88-vdW": [3.91, 3.91, -22.3, -15.2, -10.3], "RPBE": [2.09, 2.09, -2.8, 0.8, 3.4], "log10_prefactor": 19.2}, {"step": "I* → I(g)", "rev-vdW-DF2": [2.82, 2.82, -15.5, -10.4, -6.7], "r²SCAN+rVV10": [2.89, 2.89, -16.3, -11.0, -7.3], "optB88-vdW": [2.77, 2.77, -15.0, -9.9, -6.4], "RPBE": [2.25, 2.25, -9.5, -5.4, -2.5], "log10_prefactor": 14.4}]}, "by_thermodynamics": {"about": "Each reactant's most favourable overall reaction by itself or with the film, whatever its rate, among the calculated solids and this network's gases, by rev-vdW-DF2's free energy at 300 °C.", "NbI5": {"reaction": "1.321 NbSi2(s) + NbI5(g) → 0.4643 Nb5Si3(s) + 5/4 SiI4(g)", "electronic energy, and free energy at 200, 300 and 400 °C with each gas at 1 bar, in eV": {"rev-vdW-DF2": [-0.12, -0.29, -0.32, -0.35], "r²SCAN+rVV10": [-0.27, -0.43, -0.46, -0.5], "optB88-vdW": [-0.13, -0.3, -0.33, -0.36], "RPBE": [-0.25, -0.42, -0.45, -0.48]}, "agreement": "The functionals agree on the sign at 300 °C, where they differ by up to 0.14 eV, or 36% of its mean size."}, "SiH3Cl": {"reaction": "SiH3Cl(g) → 3/4 Si(s) + 1/4 SiCl4(g) + 3/2 H2(g)", "electronic energy, and free energy at 200, 300 and 400 °C with each gas at 1 bar, in eV": {"rev-vdW-DF2": [-0.21, -0.53, -0.59, -0.65], "r²SCAN+rVV10": [-0.18, -0.5, -0.56, -0.62], "optB88-vdW": [-0.17, -0.5, -0.56, -0.62], "RPBE": [-0.01, -0.33, -0.39, -0.45]}, "agreement": "The functionals agree on the sign at 300 °C, where they differ by up to 0.20 eV, or 38% of its mean size."}}, "decomposition_in_the_gas": {"method": "Single points in Gaussian bases in our DFT code, on PBE0-D3(BJ) structures, for the single steps that a search with the learned potential OrbMol-v2 found likeliest. Saddles have transition-state theory's rates, and bonds that break without one a ceiling, from rejoining at every collision. The rates are for 10 Pa of the vapour in 100 Pa of N2, and are forward ones alone, so less is lost where the products rejoin. Surfaces, chains and routes of several steps aren't counted, and can be far faster. Against 5 measured rates of silanes' and aluminium alkyls' eliminations at high pressure, the rates were off by a mean factor of 18.1 in ωB97M-V, 19.8 in PBE0-D3(BJ) and 86.0 in r²SCAN-D4. As free-energy barriers, in ωB97M-V, 8 differences between them of over 0.2 eV (0.68 on average) were 29% off, and 100% had the right sign. So ωB97M-V missed our pass mark (tenfold, with differences under 50% off and 85% right in sign). No transition metal's rate was checked, nor the slowing at low pressure. These rates aren't in the simulation.", "NbI5": {"fastest_at_400_°C": "NbI5 → NbI4 + I", "doubts": ["Some of these results are doubtful; see the notes after them."], "log10 of a ceiling on the calculated channels' forward rate per second at 200, 300 and 400 °C": {"ωB97M-V": [3.8, 4.8, 5.5], "PBE0-D3(BJ)": [0.9, 2.7, 3.9], "r²SCAN-D4": [0.4, 2.3, 3.6], "ωB97M(2)": [0.5, 2.4, 3.6], "CCSD(T)": [1.1, 2.9, 4.0]}, "notes_on_the_results": {"doubts": ["ωB97M-V's energy of NbI5 → NbI4 + I is 37 kJ/mol below CCSD(T)'s 159 (both electronic), so the main value is unsure."]}}, "SiH3Cl": {"fastest_at_400_°C": "SiH3Cl → SiHCl + H2", "log10 of the calculated channels' forward rate per second at 200, 300 and 400 °C": {"ωB97M-V": [-16.1, -11.2, -7.7], "PBE0-D3(BJ)": [-14.9, -10.2, -6.9], "r²SCAN-D4": [-14.4, -9.8, -6.6], "ωB97M(2)": [-17.2, -12.1, -8.5], "CCSD(T)": [-16.5, -11.5, -8.0]}}}}, "simulated_growth": {"about": "Simulated every 25 °C. Growth is the metal's atoms a nm² in the last cycle, and counts from 0.15. It's unlimited, as in chemical vapour deposition, if it's over 30 or if a dose of the precursor by itself still deposits over a quarter as much after 200 to 1,900 s of it, on the shared steps, which lack any traps or routes that this cycle's add. That deposit may then still be changing, by tenfold or more. What one reactant deposits otherwise is named at about that share, and etching is a net loss of the metal. Such rates assume an endless supply of gas. Self-limited growth needn't be saturated, since the cycle may clear the residues that stop a reactant by itself. A window is where growth is self-limited, the metal's share of the deposit is within 9 at.% of the film's, the precursor doesn't go on depositing with its residues, and no foreign solid is named. One is named only if it's favoured at the end of every dose (in unlimited growth, of the precursor's), among the elements and the incomplete set of compounds, nearly all binary, that were calculated. The face also has to hold over one atom a nm² of each of its foreign elements, even if only in whole ligands, so a solid may be favoured within a window too. Of several, the one that gains most for each of its atoms is named, though another may be more stable. All four functionals put every checked deposition from a halide, a carbonyl or RuO4 too far uphill, by about half of its enthalpy's mean size, so a lack of growth, or etching, may be false even where they agree.", "doubt": "NbI4 leaves as fast as its vapour pressure in the model allows at 75 to 150 °C in rev-vdW-DF2; 75 to 100 °C in r²SCAN+rVV10; 125 to 200 °C in optB88-vdW. That rate is an upper bound, and the pressure can be several powers of ten off, so any etching, onset or end of growth there is unsure. In rev-vdW-DF2 NbI5's dose is over 10,000 times its vapour pressure at 50 to 75 °C, so it would probably just condense there. The model doesn't let it, so any growth there may be false. In rev-vdW-DF2 at 150 to 400 °C a dose converts or removes nearly all of the main solid in the one layer within reach, so with a deeper reach it might go on. Near or below the simulated amounts of Cl*, I* and Si*, DFT's layers rebuild the face or react, so their saturation is unsure, and a real face may go on reacting. Whether rev-vdW-DF2 has a window rests on which adsorbates are assumed to crowd each other.", "rev-vdW-DF2": {"outcomes": {"50 to 75 °C": "no growth of NbSi2", "100 to 125 °C": "self-limited growth", "150 to 650 °C": "etching; a dose converts or removes nearly all of the main solid within reach, so the amounts may depend on that assumed depth"}, "°C": [100, 150, 200, 250, 300, 350, 400], "Nb in a cycle": [0.67, -5.0, -5.0, -5.0, -5.0, -5.0, -5.0], "Si in a cycle": [1.3, -10, -10, -10, -10, -10, -10], "Nb from the precursor alone": ["etches all within reach", "etches all within reach", "etches all within reach", "etches all within reach", "etches all within reach", "etches all within reach", "etches all within reach"], "at_75_°C_where_the_cycles_give_no_growth": {"left_on_each_nm2": {"H*": 5.5, "Cl*": 4.7, "NbI3*": 2.2, "SiI*": 0.57}, "most_limiting_step": "2 H* → H2*, in the dose and purge of SiH3Cl. Its barrier on the bare face is 1.35 eV. Made ten times faster both ways, it raises the growth a few cycles later from 0.14 to 0.38, the most of 27 tried that pile up no residue. Over the last 20 of 200 more cycles the mean growth is 0.38 with that haste, and 0.14 without."}}, "r²SCAN+rVV10": {"outcomes": {"50 to 125 °C": "no growth of NbSi2", "150 °C": "no growth of NbSi2; a dose converts or removes nearly all of the main solid within reach, so the amounts may depend on that assumed depth", "175 to 650 °C": "etching; a dose converts or removes nearly all of the main solid within reach, so the amounts may depend on that assumed depth"}, "°C": [100, 150, 200, 250, 300, 350, 400], "Nb in a cycle": [0, -0.046, -5.0, -5.0, -5.0, -5.0, -5.0], "Si in a cycle": [0, -0.092, -10, -10, -10, -10, -10], "Nb from the precursor alone": [0, "etches all within reach", "etches all within reach", "etches all within reach", "etches all within reach", "etches all within reach", "etches all within reach"], "still_changing_in_the_last_cycle": "150 °C", "at_150_°C_where_the_cycles_give_no_growth": {"left_on_each_nm2": {"I*": 5.2, "Cl*": 4.0, "H*": 3.9, "NbCl3*": 0.36}}}, "optB88-vdW": {"outcomes": {"50 to 75 °C": "no growth of NbSi2", "175 °C": "self-limited growth; a dose converts or removes nearly all of the main solid within reach, so the amounts may depend on that assumed depth", "200 to 650 °C": "etching; a dose converts or removes nearly all of the main solid within reach, so the amounts may depend on that assumed depth"}, "°C": [100, 150, 200, 250, 300, 350, 400], "Nb in a cycle": [0.35, 3.4, -5.0, -5.0, -5.0, -5.0, -5.0], "Si in a cycle": [0.7, 6.8, -10, -10, -10, -10, -10], "Nb from the precursor alone": [0, "etches all within reach", "etches all within reach", "etches all within reach", "etches all within reach", "etches all within reach", "etches all within reach"], "at_75_°C_where_the_cycles_give_no_growth": {"left_on_each_nm2": {"Cl*": 5.8, "H*": 3.9, "NbI3*": 2.4, "I*": 0.06}, "most_limiting_step": "2 H* → H2*, in the dose and purge of SiH3Cl. Its barrier on the bare face is 1.31 eV. Made ten times faster both ways, it raises the growth a few cycles later from 0.061 to 0.26, the most of 26 tried that pile up no residue. Over the last 20 of 200 more cycles the mean growth is 0.27 with that haste, and 0.061 without."}}, "RPBE": {"outcomes": {"50 °C": "no growth of NbSi2", "75 to 125 °C": "etching", "150 to 650 °C": "etching; a dose converts or removes nearly all of the main solid within reach, so the amounts may depend on that assumed depth"}, "°C": [100, 150, 200, 250, 300, 350, 400], "Nb in a cycle": [-0.78, -5.0, -5.0, -5.0, -5.0, -5.0, -5.0], "Si in a cycle": [-1.6, -10, -10, -10, -10, -10, -10], "Nb from the precursor alone": ["etches all within reach", "etches all within reach", "etches all within reach", "etches all within reach", "etches all within reach", "etches all within reach", "etches all within reach"], "at_50_°C_where_the_cycles_give_no_growth": {"left_on_each_nm2": {"Cl*": 5.3, "I*": 5.1, "H*": 4.0}}}, "rev-vdW-DF2, if every adsorbate crowds every other": {"50 to 75 °C": "no growth of NbSi2", "100 °C": "no growth of NbSi2, with solid Nb3Cl8 favoured", "125 °C": "no growth of NbSi2, with solid NbI4 favoured", "150 to 200 °C": "no growth of NbSi2", "225 °C": "no growth of NbSi2; a dose converts or removes nearly all of the main solid within reach, so the amounts may depend on that assumed depth", "250 to 500 °C": "etching; a dose converts or removes nearly all of the main solid within reach, so the amounts may depend on that assumed depth", "525 to 650 °C": "no growth of NbSi2"}, "rev-vdW-DF2, if a metal atom can join or leave the film with one halogen, as at a kink": {"50 °C": "no growth of NbSi2", "100 to 125 °C": "self-limited growth; a dose converts or removes nearly all of the main solid within reach, so the amounts may depend on that assumed depth", "150 to 650 °C": "etching; a dose converts or removes nearly all of the main solid within reach, so the amounts may depend on that assumed depth"}}, "one_simulated_cycle": {"about": "Cycle 5 of rev-vdW-DF2's simulation at 125 °C, on each nm². Only the largest amounts are given.", "doses": [{"dose": "NbI5", "gases_given_off_less_taken_up": {"NbI5(g)": -18, "NbI4(g)": 16, "SiI4(g)": 5.2, "SiHI3(g)": 0.65, "SiH2I2(g)": 0.022, "H2(g)": 0.0093}, "left_after_its_purge": {"Cl*": 3.4, "SiI*": 2.5, "NbI3*": 2.0, "H*": 1.9, "I*": 0.43, "NbI4*": 0.21}, "change_in_solids": {"NbSi2(s)": -3.8, "Nb5Si3(s)": 0.72, "Nb3Si2(s)": 0.07}}, {"dose": "SiH3Cl", "gases_given_off_less_taken_up": {"SiH3Cl(g)": -42000, "SiH2Cl2(g)": 21000, "SiH4(g)": 21000, "H2(g)": 21, "SiH2I2(g)": 1.5, "SiH3I(g)": 0.19, "SiHCl3(g)": 0.0069}, "left_after_its_purge": {"I*": 4.7, "H*": 2.5, "Cl*": 2.2, "SiI*": 1.2, "SiCl*": 1.2, "Si*": 0.48}, "change_in_solids": {"NbSi2(s)": 5.8, "Nb5Si3(s)": -0.72, "Nb3Si2(s)": -0.07}}]}, "simulated_window_up_to_400_°C": {"rev-vdW-DF2": "100 to 125 °C", "r²SCAN+rVV10": "none", "optB88-vdW": "100 to 175 °C", "RPBE": "none", "agreement": "The functionals disagree on whether there is one.", "rev-vdW-DF2, if every adsorbate crowds every other": "none", "rev-vdW-DF2, if a metal atom can join or leave the film with one halogen, as at a kink": "75 to 125 °C", "caveat": "Within rev-vdW-DF2's window, a long dose of the precursor by itself favours solid NbI4. It might go on decomposing on that solid, which the model can't show, so a real window may end far lower."}}